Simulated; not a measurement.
{"formula": "YMnAlO5", "space_group": "Pbam", "property": "magnetic ground state among collinear orders", "method": {"name": "r²SCAN+U (U = 1.7 eV on Mn)", "program": "dft", "known_error": "On oxides and halides with a U in our tests, it told rightly whether a magnet has a net moment or is an antiferromagnet in 158 of 184, missed measured ordered moments by 0.3 μB on average, and gave an order to 10 of 11 that really have none. Its competing phases and elements may have used one too. Put on one zero, their energies agreed within 0.13 meV per atom in nine of ten, but about one magnetic run in fifty ended in another state."}, "notes": ["The moments are spins alone, and a site's is that within a sphere whose radius is about 0.4 of its atom's shortest bond.", "In our tests on oxides, the gap in r²SCAN with a U missed measured ones by 0.5 eV on average, and was about as often too wide as too narrow."], "caution": "Some of these results are doubtful; see the notes after them.", "values": {"magnetic_order": "antiferromagnetic", "kind_of_order_is_decided_in_this_method": true, "net_moment_μB_per_formula_unit": 0.0, "site_moments_μB": {"Mn": [2.57, -2.57]}, "list_of_orders": [{"order": "spins opposed in all of the Mn–Mn pairs at 2.76 Å, all at 5.52 Å and none at 7.19 Å", "energy_meV_per_magnetic_atom": -4.7}, {"order": "the ground state's order (spins opposed in all of the Mn–Mn pairs at 2.76 Å, half at 5.52 Å and none at 7.19 Å)", "energy_meV_per_magnetic_atom": -4.6}, {"order": "spins opposed in all of the Mn–Mn pairs at 2.76 Å, half at 5.52 Å and all at 7.19 Å", "energy_meV_per_magnetic_atom": -4.6}, {"order": "spins opposed in all of the Mn–Mn pairs at 2.76 Å, none at 5.52 Å and none at 7.19 Å", "energy_meV_per_magnetic_atom": -4.5}, {"order": "parallel spins", "energy_meV_per_magnetic_atom": 0}]}, "structure": {"cell": {"a": 7.208, "b": 8.365, "c": 5.587}, "sites": [["Y", "4g", 0.1339, 0.331, 0], ["Mn", "4e", 0, 0, 0.2551], ["Al", "4h", 0.1067, 0.6419, 0.5], ["O", "4f", 0, 0.5, 0.2797], ["O", "4g", 0.1614, 0.0557, 0], ["O", "4h", 0.1587, 0.0704, 0.5], ["O", "8i", 0.1041, 0.791, 0.2521]], "relaxed_in": "r²SCAN+U (U = 1.7 eV on Mn)", "starting_structure": "a guess, made by putting other elements into another crystal's structure, and relaxing or resizing it with learned potentials"}, "ground_state": {"method": "r²SCAN+U", "program": "dft", "energy_above_hull_meV_per_atom": 0}, "notes_on_the_results": {"notes": ["By their coarse meshes of k-points, the list's energies can be several meV off.", "Spins are opposed in all of the Mn–Mn pairs at 2.74 Å and in none at 2.85 Å.", "This is the lowest state found from 18 collinear starts. The list's distances and energies, per Mn, are from rougher runs with fewer k-points, on the structure relaxed from parallel spins. With the two compared states relaxed and with the full k-points, this state lies 6.5 meV per Mn below parallel spins. The list leaves out further states, from −0.3 up."]}}